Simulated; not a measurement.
{"formula": "NbAuBi", "space_group": "I4/mmm", "property": "orbital make-up of the electronic states", "method": {"name": "r²SCAN, with Löwdin's projections of the states", "program": "our DFT code", "known_error": "In our tests on 61 crystals, our DFT code and VASP agreed within 0.05 eV on a centre and 1 point on a share nine times in ten, but another choice of orbitals often changes a share by 10 to 60% of itself, and typically moves a centre by 0.1 eV, or by 0.3 for an early metal's d and 0.7 for a metal's p."}, "notes": ["Our DFT code projects the states on free atoms' orbitals, made orthogonal by Löwdin's method, and our own script averages over energy, so counts and shares are approximate.", "A shell's centre is the mean energy of the middle 80% of its filled states, over all its element's atoms, and its marks are the means around their 10% and 90% points. Its count includes its share of the bonds, so a formally empty shell has one too.", "Energies are from the Fermi level, and states are counted down to −12 eV, or −17 for Nb 4d, Bi 6s and Bi 6p. A shell may have gaps between its marks, so its centre is a mean and needn't be a level. Weight in a distant band can pull a mark far out, and the centre too.", "Densities of states are of both spins, and are converged to about 5%, except beside narrow peaks and in dips. Those at the Fermi level are averaged over about 0.1 eV, so beside a steep edge they take in its tail.", "The rest of the states lies in shells that aren't named, such as most elements' outer s, or in no orbital, as between the atoms. Most metals' empty p shells aren't projected on, so their neighbours' counts and shares take in part of that weight.", "These states are calculated without spin–orbit coupling, which would split Au 5d and Bi 6p."], "structure": {"cell": {"a": 4.231, "c": 14.711}, "sites": [["Nb", "4c", 0, 0.5, 0], ["Au", "4e", 0, 0, 0.1321], ["Bi", "4e", 0, 0, 0.3426]], "relaxed_in": "r²SCAN", "starting_structure": "a calculated one from the Alexandria database"}, "values": {"filled_shells": {"Nb 4d": {"electrons_per_atom": 4.3, "centre_eV": -2.13, "lower_mark_eV": -5.6, "upper_mark_eV": -0.4}, "Au 5d": {"electrons_per_atom": 9.6, "centre_eV": -5.04, "lower_mark_eV": -5.8, "upper_mark_eV": -3.3}, "Bi 6s": {"electrons_per_atom": 1.8, "centre_eV": -10.95, "lower_mark_eV": -12.1, "upper_mark_eV": -4.1}, "Bi 6p": {"electrons_per_atom": 3.4, "centre_eV": -3.25, "lower_mark_eV": -6.1, "upper_mark_eV": -0.8}}, "states_at_the_fermi_level_per_eV_per_atom": 0.5, "mean_states_per_eV_per_atom_in_ranges_from_the_fermi_level": {"−1.5 to 0 eV": 0.75, "−0.3 to 0 eV": 0.62, "0 to 0.3 eV": 0.4, "0 to 1.5 eV": 0.47}, "shares_at_the_fermi_level_percent": {"Nb 4d": 59, "Bi 6p": 20, "Au 5d": 10, "Bi 6s": 4, "the rest": 7}, "states_at_the_fermi_level_per_eV_per_atom_of_its_element": {"Nb 4d": 0.89, "Au 5d": 0.15, "Bi 6s": 0.053, "Bi 6p": 0.31}}, "ground_state": {"method": "r²SCAN", "program": "our DFT code", "energy_above_hull_meV_per_atom": 42, "magnetic_order": "none"}, "notes_on_the_results": {"notes": ["Within 1.5 eV of the Fermi level the density of states, per eV and atom and averaged over about 0.1 eV, is highest (0.88) at −1.35 eV. It stays above half of that from −2.98 to +0.08 eV, which reaches beyond those 1.5 eV. Within 1.5 eV of the Fermi level it is lowest (0.27) at +0.65 eV."]}, "run_times": {"this_property": ["Our DFT code, r²SCAN single point with density of states (6 atoms, 9×9×9 k-mesh, 16×16×16 k-mesh for the density of states): 15 s on 16 vCPUs (AMD EPYC)."]}}